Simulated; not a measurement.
{"formula": "Li13Sn5", "space_group": "P-3m1", "property": "optical response and colour of a metal", "method": {"name": "r²SCAN", "program": "dft", "known_error": "In our tests on 21 metals, its reflectance near 633 nm missed the measured one by 4 percentage points in the median, but by 19 to 28 in copper, TiN and AuAl₂, and in an earlier test by 38 in VN."}, "notes": ["The spectrum is that of independent particles, without local fields or spin–orbit coupling. The free electrons' damping isn't calculated, but taken as 0.1 eV. The transitions between bands are smeared by 0.1 eV, and their lifetimes, which would smooth peaks and dips, are left out.", "A reflectance is a flat surface's at normal incidence, and the colour is that of its mirror reflection in daylight. They and ε are means over polarisations. The film is free-standing and has that mean ε, and the sunlight is AM1.5G. The sphere is far smaller than the wavelength, and a value for a range is a mean over photon energy. The dip is the lowest clear local minimum from 390 to 750 nm, and its place is only rough.", "The lowest plasmon is taken as the first energy at which ε₁ rises through zero with an ε₂ under 2, or under 5 if that zero is sharp. The strongest peak of energy loss can lie far higher. Over 8 eV ε₁ often grazes zero, so the plasmon can be many eV wide, and another zero could have counted. Its energy hasn't been tested against measurement."], "values": {"unscreened_plasma_energy_of_free_electrons_eV": 3.95, "least_unscreened_plasma_energy_over_polarisations_eV": 2.86, "polarisation_of_plasmon_and_onset": "across c", "lowest_plasmon_eV": 12.3, "interband_onset_eV": null, "reflectance_percent": {"450 nm": 38, "550 nm": 32, "633 nm": 35, "650 nm": 36}, "permittivity_at_633_nm": {"ε1": 0.99, "ε2": 11}, "dip_in_reflectance": {"wavelength_nm": 540, "reflectance_percent": 32}, "interband_ε2": {"0.5 eV": 19, "0.75 eV": 12, "1 eV": 13, "1.25 eV": 14, "1.5 eV": 12, "2 eV": 10, "3 eV": 16, "5 eV": 5.1}, "colour_CIELAB": {"L*": 64, "a*": 5, "b*": -7, "C*": 8}, "sunlight_absorbed_by_an_opaque_piece_percent": 52, "daylight_through_a_10_nm_film_percent": 44, "width_of_hyperbolic_range_eV": 0.0, "absorption_of_a_small_sphere_in_water_um2_per_um3": {"400 to 700 nm": 13, "700 to 1350 nm": 12}, "mean_interband_ε2_from_800_to_2500_nm": 13}, "structure": {"cell": {"a": 4.684, "c": 17.044}, "sites": [["Li", "1a", 0, 0, 0], ["Li", "2c", 0, 0, 0.1723], ["Li", "2c", 0, 0, 0.337], ["Li", "2d", "1/3", "2/3", 0.0534], ["Li", "2d", "1/3", "2/3", 0.2171], ["Li", "2d", "1/3", "2/3", 0.3891], ["Li", "2d", "1/3", "2/3", 0.5541], ["Sn", "1b", 0, 0, 0.5], ["Sn", "2d", "1/3", "2/3", 0.7226], ["Sn", "2d", "1/3", "2/3", 0.8913]], "relaxed_in": "r²SCAN", "starting_structure": "a measured one from the Crystallography Open Database"}, "ground_state": {"method": "r²SCAN", "program": "dft", "energy_above_hull_meV_per_atom": 0, "magnetic_order": "none"}, "notes_on_the_results": {"notes": ["The free electrons' plasma energy is 3.95 eV (4.4 across c and 2.9 along c). The plasmon is given for light polarised across c, where the crystal conducts best. That polarisation's ε₁ first rises through zero at 1.66 eV, but with an ε₂ of 4.9 that is too damped to count as a plasmon. With such a loss a zero counts only if its width is under a fifth of its energy, and this one's width is 0.70 eV. The lowest zero that is sharp, or has little loss, is the plasmon at 12.30 eV.", "Up to 8 eV, the mean ε₂ of the transitions between bands has a local peak of 17 at 3.2 eV. For light polarised across c, the ε₂ of the transitions between bands is already over 1 at 0.3 eV, the lowest energy that is looked at, so no onset is given. A clear window, in which it stays under 1 just above the plasmon, is looked for only where the plasmon lies under 5 eV.", "At 633 nm, by axis, ε is 2.7 + 4.9i across c and −2.3 + 22i along c. Depending on the polarisation, it reflects 24% across c and 57% along c, a contrast of 34 points by the unrounded values.", "Between 0.5 and 5 eV, a small sphere of it in water absorbs with its most prominent peak at 1.51 eV, where its cross-section for each volume is 25 μm² per μm³ and ε is −3.0 + 4.5i for the polarisation that absorbs most. By 5 eV that cross-section has risen further, to 97. The sphere's plasmon needs ε₁ near −3.5 and a small ε₂.", "From 0.80 eV to 1.65 eV, ε₁ is negative for one polarisation and positive for another, and that is the widest of several such stretches. But to count as hyperbolic it has to be larger in size than ε₂ in both, and no such range is 0.05 eV wide. Within that stretch it comes nearest at 1.22 eV, where ε is −10 + 12i across c and 17 + 21i along c."]}, "run_times": {"this_property": ["r²SCAN single point with independent-particle optics (18 atoms, 225 k-points, 95 empty bands): 12 min on 4 vCPUs (AMD EPYC)."]}}